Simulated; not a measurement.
{"formula": "MgCd3O4", "space_group": "P-43m", "property": "point defect", "of": {"defect": "Mg vacancy"}, "method": {"name": "HSE06 supercell at one k-point, with the atoms held where r²SCAN left them after a search in PBEsol, and corrected for its size", "program": "VASP 6.6.1, with our DFT code for the band gap and the permittivities, and pydefect 0.10.1 for the correction"}, "notes": ["VASP then ran HSE06 on six of the defect's structures and on the perfect cell, with the atoms held. Those are the states that were stable in r²SCAN or might become so, and the hybrid hasn't tested any other charge. The valence-band top is the perfect cell's highest level, moved by r²SCAN's step from its k-point to the true top, and the gap of 1.8 eV is HSE06's by our DFT code.", "The remaining notes are on the crystal's structure and ground state.", "The gap of an oxide of Zn, Cd, In or tetravalent Sn in r²SCAN is often half the real one."], "caution": "Some of these results are doubtful; see the notes after them.", "structure": {"cell": {"a": 4.938}, "sites": [["Mg", "1a", 0, 0, 0], ["Cd", "3c", 0, 0.5, 0.5], ["O", "4e", 0.2315, 0.2315, 0.2315]], "relaxed_in": "r²SCAN", "starting_structure": "a calculated one from the Alexandria database"}, "values": {"stable_charges": null, "transition_levels": null}, "ground_state": {"method": "r²SCAN", "program": "our DFT code", "energy_above_hull_meV_per_atom": 110, "magnetic_order": "none"}, "notes_on_the_results": {"notes": ["Charges from +4 to −2 were calculated, in a supercell of 64 atoms whose images lie 9.9 Å apart. There, at one mean-value k-point, away from Γ, VASP relaxed 38 defect structures with PBEsol, and then, with r²SCAN, the best at each charge that the defect held. A relaxation stops, often at its first step in the second functional, once it is predicted to gain under 4 meV more in the first or 8 meV in the second, and that gain is counted. One that runs out of steps may have up to 50 meV left. The size correction (after Kumagai and Oba) uses a static permittivity of 9.4.", "Its levels in HSE06 aren't settled, since not every run finished soundly.", "Counting from the valence-band top, the study from r²SCAN's energies, in the same gap, has (+3/+2) at 0.42 eV; (+2/+1) at 0.89 eV; (+1/−2) at 1.15 eV.", "These further numbers aren't settled. By HSE06's own states, at +3, +2, +1, 0 and −2, (+3/+1) lies 0.58 eV above the valence-band top, and (+1/−2) lies 0.61 eV below the conduction-band bottom.", "The remaining notes are on the crystal's structure and ground state.", "Another structure of this formula, one built by analogy with a form of CaCd₃O₄, in space group Cmmm, lies 49 meV per atom below the crystal."], "on_the_method": {"known_error": "This sort of defect wasn't checked systematically, but donors' levels deeper than 0.1 eV were 0.3 eV from measured ones on average, and anion vacancies' 0.5 eV."}}, "run_times": {"this_property": ["Our DFT code, r²SCAN single point (8 atoms, 5×5×5 k-mesh): 4 s on 4 vCPUs (AMD EPYC 9R45).", "Our DFT code, HSE06 single point (8 atoms, 128 k-points): 15 s on 16 vCPUs (AMD EPYC).", "Our DFT code, HSE06 single point with band energies (8 atoms, 128 k-points, bands at 1 k-point): 24 s on 16 vCPUs (AMD EPYC).", "Our DFT code, r²SCAN single point with band energies (8 atoms, 256 k-points, bands at 4 k-points): 8 s on 4 vCPUs (AMD EPYC).", "Our DFT code, r²SCAN DFPT Γ-point phonons, permittivity and Born charges with their ground state (8 atoms, 256 k-points, further k-points of its own for the field's response): 47 s on 16 vCPUs (AMD EPYC).", "pydefect, finite-size charge corrections, 45 runs: 2 to 4 s each on 4 vCPUs, summing to 1.8 min.", "Its runs, timed or not, include those on the perfect crystal, and the semilocal search for the defect's structures."]}}